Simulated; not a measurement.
{"series": "Capture at the levels of B_Al–Mg_Al in wurtzite AlN", "what_changes": "the charge", "about": "These values are gathered from the members' own records, and the series may have further members that aren't given here. A pair of members is compared in the methods that have both. The methods disagree on it if two put it in opposite orders, each by more than any stated margin, and it's otherwise too close to tell if one is within that margin. Signs are counted likewise. A percentage is null where the mean size is within the margin. Agreement between methods doesn't show that they're right.", "quantities": [{"quantity": "the level above the valence band, in eV", "methods_and_checks": ["DFT, in supercells of 120 to 224 sites, with the screened hybrid HSE06, r²SCAN with 1/ε∞ of exact exchange (DD-r²SCAN), the middle-range hybrid HISS and plain r²SCAN. Each has its own band edges and its own curves, along the line between the two charges' minima. A small v is a vacancy. HSE06's levels passed their lab check, missing 55 measured ones, mostly in Si, Ge and GaN, by 0.13 eV on average (10% of the gap), while HISS's and r²SCAN's failed it. HSE06's differences within a host missed by 0.14 eV, nearly their own mean size, its only three in oxides were about 0.4 eV too shallow, and no gate oxide or silicon nitride was checked."], "members": [{"member": "(+1/0)", "note": "It's outside the gap in r²SCAN.", "HSE06": 0.23, "DD-r²SCAN": 0.73, "HISS": 0.65, "r²SCAN": -0.15}, {"member": "(0/-1)", "note": "Its own record has further notes.", "HSE06": 1.41, "DD-r²SCAN": 2.08, "HISS": 2.04, "r²SCAN": 0.91}], "agreement": {"margin": 0.03, "all methods": {"on_each_pair's_order": {"disagree": 0}}, "DD-r²SCAN against HSE06": {"on_each_member's_sign": {"agree": 2, "disagree": 0}, "on_each_pair's_order": {"disagree": 0}, "mean_difference": 0.585, "mean_absolute_difference_as_percent_of_the_mean_size": 71.3, "mean_absolute_difference_in_changes_between_members_as_percent_of_their_mean_size": 14.4}, "HISS against HSE06": {"on_each_member's_sign": {"agree": 2, "disagree": 0}, "on_each_pair's_order": {"disagree": 0}, "mean_difference": 0.525, "mean_absolute_difference_as_percent_of_the_mean_size": 64.0, "mean_absolute_difference_in_changes_between_members_as_percent_of_their_mean_size": 17.8}, "r²SCAN against HSE06": {"on_each_pair's_order": {"disagree": 0}, "mean_difference": -0.44, "mean_absolute_difference_as_percent_of_the_mean_size": 53.7, "mean_absolute_difference_in_changes_between_members_as_percent_of_their_mean_size": 10.2}}}, {"quantity": "the mean of the two charges' relaxation energies, in eV", "methods_and_checks": ["DFT, in supercells of 120 to 224 sites, with the screened hybrid HSE06, r²SCAN with 1/ε∞ of exact exchange (DD-r²SCAN), the middle-range hybrid HISS and plain r²SCAN. Each has its own band edges and its own curves, along the line between the two charges' minima. A small v is a vacancy. These missed their lab check: 20 in HSE06, mostly in GaN, were too large by 0.17 eV on average (53% of their mean), as an offset and not a factor, though changes within a host were good to 28%."], "members": [{"member": "(+1/0)", "note": "HSE06's and r²SCAN's rest on an extended curve.", "HSE06": 0.76, "DD-r²SCAN": 0.9, "HISS": 1.02, "r²SCAN": 0.44}, {"member": "(0/-1)", "note": "Its own record has further notes. r²SCAN's rests on an extended curve.", "HSE06": 1.18, "HISS": 1.39}]}, {"quantity": "the classical barrier to capturing a hole, in eV, where the level is in the gap and the curves give one under 2.5", "methods_and_checks": ["DFT, in supercells of 120 to 224 sites, with the screened hybrid HSE06, r²SCAN with 1/ε∞ of exact exchange (DD-r²SCAN), the middle-range hybrid HISS and plain r²SCAN. Each has its own band edges and its own curves, along the line between the two charges' minima. A small v is a vacancy. These missed their lab check: half of 16 in HSE06 were 0.12 to 2.3 eV where the measured activation energy is under 0.09, so a high one doesn't show that the real capture is slow."], "members": [{"member": "(+1/0)", "HSE06": 0.08, "DD-r²SCAN": 0.0, "HISS": 0.02}, {"member": "(0/-1)", "note": "Its own record has further notes. HSE06's and HISS's rest on an extended curve.", "HSE06": 0.03, "HISS": 0.02}], "agreement": {"margin": 0.03, "all methods": {"on_each_member's_sign": {"agree": 0, "disagree": 0, "too_close_to_tell": 2}, "on_each_pair's_order": {"agree": 0, "disagree": 0}}, "HISS against HSE06": {"on_each_member's_sign": {"agree": 0, "disagree": 0, "too_close_to_tell": 2}, "on_each_pair's_order": {"agree": 0, "disagree": 0}, "mean_difference": -0.035, "mean_absolute_difference_as_percent_of_the_mean_size": 63.6, "mean_absolute_difference_in_changes_between_members_as_percent_of_their_mean_size": 100.0}}}]}